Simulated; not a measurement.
{"formula": "Cu6Zn5Al", "space_group": "Cmmm", "property": "electric field gradients and quadrupole couplings", "method": {"name": "r²SCAN", "program": "dft", "known_error": "In our tests on 74 crystals, 83 quadrupole couplings of various elements lay typically 10% from the measured ones, and within 25% four times in five, though small ones can be far off."}, "notes": ["The gradients are for atoms at rest. Vzz is the tensor's principal value of largest size. A coupling is the size of eQVzz/h, for the isotope's tabulated quadrupole moment Q (Stone, IAEA, INDC(NDS)-0833, 2021). A site's number counts its element's sites in the structure's order."], "caution": "Some of these results are doubtful; see the notes after them.", "values": {"sites": {"Cu1": {"Vzz_1e21_V_per_m2": 0.64, "asymmetry": 0.8, "Vzz_axis": "along a", "isotope": "63Cu", "quadrupole_coupling_size_MHz": 3.42, "highest_NQR_line_MHz": 1.88}, "Cu2": {"Vzz_1e21_V_per_m2": 0.57, "asymmetry": 0.36, "Vzz_axis": "along its bonds to Al and Zn", "isotope": "63Cu", "quadrupole_coupling_size_MHz": 3.02, "highest_NQR_line_MHz": 1.54}, "Zn1": {"Vzz_1e21_V_per_m2": null}, "Zn2": {"Vzz_1e21_V_per_m2": null}, "Zn3": {"Vzz_1e21_V_per_m2": -0.15, "asymmetry": 0.27, "isotope": "67Zn", "quadrupole_coupling_size_MHz": 0.448, "highest_NQR_line_MHz": 0.133}, "Al": {"Vzz_1e21_V_per_m2": -0.07, "asymmetry": 0.34, "isotope": "27Al", "quadrupole_coupling_size_MHz": 0.257, "highest_NQR_line_MHz": 0.075}}}, "structure": {"cell": {"a": 4.15, "b": 12.443, "c": 5.81}, "sites": [["Cu", "4k", 0, 0, 0.25], ["Cu", "8n", 0, 0.3333, 0.2501], ["Zn", "2b", 0.5, 0, 0], ["Zn", "4i", 0, 0.1669, 0], ["Zn", "4j", 0, 0.1667, 0.5], ["Al", "2c", 0.5, 0, 0.5]], "relaxed_in": "r²SCAN", "starting_structure": "a calculated one from the Alexandria database"}, "ground_state": {"method": "r²SCAN", "program": "dft", "energy_above_hull_meV_per_atom": 14, "magnetic_order": "none"}, "notes_on_the_results": {"notes": ["In 10²¹ V/m², Vzz comes out as +0.05 (asymmetry 0.30) at Zn1 and +0.05 (asymmetry 0.49) at Zn2. That isn't given as a value, since it changes much with the k-points.", "At Cu1, a coarser mesh of k-points changes the gradient by 18%.", "At Cu2, a coarser mesh of k-points changes the gradient by 9%.", "By Löwdin's projections, Cu1's d orbitals hold 9.80 electrons, and dxy + dx²−y² − (dxz + dyz)/2 − dz² is +0.02, with z along the axis of Vzz; Cu2's d orbitals hold 9.81 electrons, and dxy + dx²−y² − (dxz + dyz)/2 − dz² is +0.02, with z along the axis of Vzz. These counts move charge from anions to cations, so they compare only between sites with like neighbours, and to about 0.03 electron. A positive imbalance makes Vzz more positive, but uneven p orbitals, which aren't counted, often outweigh it.", "At Zn3 and Al, a coarser mesh of k-points may change the gradient by up to a quarter, or by 0.04 × 10²¹ V/m² where it is small."]}, "run_times": {"this_property": ["r²SCAN single point with electric field gradients (12 atoms, 1,200 k-points): 20 s on 16 vCPUs (AMD EPYC).", "r²SCAN single point with electric field gradients (12 atoms, 576 k-points): 32 s on 4 vCPUs (AMD EPYC).", "r²SCAN single point (12 atoms, 576 k-points): 51 s on 4 vCPUs (AMD EPYC).", "Together these used 11 vCPU-minutes."]}}